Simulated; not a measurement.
{"formula": "C4H6O6", "space_group": "P2_1", "property": "relaxed structure and formation energy", "method": {"name": "r²SCAN+rVV10", "program": "dft", "known_error": "On molecular and organic crystals with hydrogen in our tests, none with a Hubbard U, it put 14 formation energies 0.1 eV per atom below their measured enthalpies, and made volumes 5% too small, on average. Its competing phases and elements may have used any of our builds. Put on one zero, their energies agreed within 0.13 meV per atom in nine of ten, but about one magnetic run in fifty ended in another state."}, "notes": ["The hull is built from a list of measured and predicted phases of these elements, in the same method. Most of those were relaxed by a learned potential and then loosely by DFT, which in a few left the potential's cell as it was.", "The formation energy leaves out zero-point energy, which matters with so much hydrogen.", "The cohesive energy is relative to free atoms, and not to free molecules.", "An organic compound can lie far above the hull and still keep, since its bonds change only over high barriers.", "The groups are judged by their atoms' distances, and leave out bonds to metals.", "A label such as C1 counts that element's sites, in the structure's order.", "The formation energy is relative to graphite, H₂ molecules and O₂ molecules.", "In a crystal of molecules, the gap in r²SCAN+rVV10 was typically 35 to 45% narrower than by G₀W₀ in our tests."], "structure": {"cell": {"a": 6.09, "b": 5.777, "c": 7.648, "beta": 100.59}, "sites": [["C", "2a", 0.1799, 0, 0.1992], ["C", "2a", 0.1905, 0.7545, 0.4616], ["C", "2a", 0.247, 0.0295, 0.0191], ["C", "2a", 0.2853, 0.7779, 0.2928], ["H", "2a", -0.0016, 0.9802, 0.174], ["H", "2a", 0.0992, 0.2184, 0.4638], ["H", "2a", 0.2308, 0.6279, 0.2078], ["H", "2a", 0.2291, 0.8507, 0.8009], ["H", "2a", 0.396, 0.2079, 0.3499], ["H", "2a", 0.4192, 0.2536, 0.7659], ["O", "2a", 0.0256, 0.2233, 0.5729], ["O", "2a", 0.1775, 0.8511, 0.9172], ["O", "2a", 0.2334, 0.196, 0.3084], ["O", "2a", 0.3045, 0.7737, 0.6105], ["O", "2a", 0.3478, 0.1965, 0.9775], ["O", "2a", 0.4831, 0.2962, 0.6618]], "relaxed_in": "r²SCAN+rVV10", "before_relaxation": {"source": "a measured one from the Crystallography Open Database", "space_group": "P2_1", "cell": {"a": 6.176, "b": 5.921, "c": 7.708, "beta": 100.43}, "sites": [["C", "2a", 0.1807, 0, 0.2], ["C", "2a", 0.1904, 0.763, 0.4631], ["C", "2a", 0.2489, 0.0255, 0.021], ["C", "2a", 0.2829, 0.7844, 0.2942], ["H", "2a", 0.0025, 0.9868, 0.1743], ["H", "2a", 0.0951, 0.2248, 0.4671], ["H", "2a", 0.2308, 0.639, 0.212], ["H", "2a", 0.2356, 0.8476, 0.8089], ["H", "2a", 0.3939, 0.2003, 0.346], ["H", "2a", 0.4287, 0.273, 0.7694], ["O", "2a", 0.0241, 0.2357, 0.571], ["O", "2a", 0.1795, 0.8502, 0.9209], ["O", "2a", 0.2346, 0.1921, 0.3072], ["O", "2a", 0.3027, 0.7772, 0.6099], ["O", "2a", 0.3491, 0.1855, 0.978], ["O", "2a", 0.4878, 0.3024, 0.662]]}}, "values": {"formation_energy_eV_per_atom": -0.856, "energy_above_hull_meV_per_atom": 133, "cohesive_energy_eV_per_atom": 4.73, "band_gap_eV": 4.75, "gap_is_direct": false, "least_direct_gap_eV": 4.76, "density_g_per_cm3": 1.88, "volume_Å3_per_atom": 8.27, "magnetic_order": "none", "covalent_groups_of_non_metals_per_formula_unit": {"C4H6O6": 1}, "dimensions_of_bonding": 0, "is_polar": true, "nearest_neighbours_Å": {"H–O": 0.98, "C–H": 1.09, "C–O": 1.22}, "neighbours": {"C1 and C4": "1 H at 1.09 to 1.10 Å, 1 O at 1.39 to 1.41 Å and 2 C at 1.51 to 1.55 Å", "C2 and C3": "2 O at 1.22 to 1.31 Å (125 to 126° apart) and 1 C at 1.51 to 1.52 Å", "H1 and H3": "1 C at 1.09 to 1.10 Å", "H2 and H4": "1 O at 1.00 to 1.02 Å, facing 1 O at 1.57 to 1.67 Å (O–H···O 165 to 174°)", "H5 and H6": "1 O at 0.98 Å, facing 1 O at 1.78 to 1.83 Å (O–H···O 168 to 170°)", "O1, O2, O3 and O6": "1 H at 0.98 to 1.02 Å and 1 C at 1.31 to 1.41 Å", "O4 and O5": "1 C at 1.22 to 1.23 Å"}, "lowest_mixture_of_other_formulas": [{"formula": "H2O", "space_group": "R-3", "share_of_atoms": 0.562, "formation_energy_eV_per_atom": -1.067, "structure_is_from": "the Materials Project"}, {"formula": "CO2", "space_group": "Pa-3", "share_of_atoms": 0.281, "formation_energy_eV_per_atom": -1.384, "structure_is_from": "the Materials Project"}, {"formula": "C", "share_of_atoms": 0.156}], "energy_above_that_mixture_meV_per_atom": 133}, "measured": ["Measured at 100 K: a = 6.176 Å, b = 5.921 Å, c = 7.708 Å and β = 100.43° (Mroz et al., CrystEngComm, 2021; COD 7241734). The relaxed volume is 4.6% smaller. In the measured cell, the relaxed fractional coordinates put every atom within 0.12 Å of its measured place.", "Measured: volume 8.66 Å³/atom (100 K, diffraction)."], "notes_on_the_results": {"notes": ["DFT reaches this structure both by itself and after a learned potential has taken the relaxation's first steps. No distortion of lower symmetry was looked for, except any that an order of spins or orbitals brings, so the crystal may be unstable against one.", "The strongest bonds, judged by their lengths, form separate C₄H₆O₆ groups, and the shortest contact between those is H–O at 1.57 Å. Between atoms other than H it is O–O at 2.58 Å.", "Another structure of this formula, a measured one (COD 2012731) in space group P-1, lies 8 meV per atom below the crystal. That structure has a formation energy of −0.864 eV per atom and 8.0 Å³ per atom, and is listed with 32 atoms in its primitive cell. It is made of separate C₄H₆O₆ molecules with the same bonds as the crystal's. On its own mesh of k-points, that structure's gap is 4.5 eV in r²SCAN+rVV10.", "The relaxed crystal is itself among the listed phases, and the Materials Project or the COD lists a sample in its space group.", "No moments survive from a start with parallel spins.", "The band gap is indirect, from the zone-boundary point k = (0.5, 0, −0.5) to a point near k = (0.26, 0.04, 0.31). The least direct gap lies at a point near k = (0.4, 0, 0.4). Here k is in the reciprocal axes of the conventional cell."]}, "run_times": {"relaxation_and_ground_state": ["The learned potential PET-MAD, first guess at the structure, which DFT may not use (32 atoms): 15 s on 4 vCPUs (Intel Xeon).", "r²SCAN+rVV10 single point, 2 runs (32 atoms, 36 k-points, spin-polarised): 22 to 30 s each on 4 vCPUs.", "r²SCAN+rVV10 relaxation, 2 runs (32 atoms): 10 s (150 k-points, 2 steps) and 17 s (36 k-points, 12 steps) on 16 vCPUs.", "r²SCAN+rVV10 relaxation, 2 runs (32 atoms, 24 k-points): 17 s (3 steps) and 45 s (9 steps) on 4 vCPUs (Intel Xeon).", "r²SCAN+rVV10 single point with band energies (32 atoms, 36 k-points, bands at 101 k-points): 3 s on one H100 GPU.", "r²SCAN+rVV10 single point with band energies, 2 runs (32 atoms, 36 k-points): 4 s (bands at 10 k-points) and 6 s (bands at 31 k-points) on 16 vCPUs (AMD EPYC).", "Together these used 18 vCPU-minutes and 3 s of an H100."]}}